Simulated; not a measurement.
{"formula": "Ru3Zn", "space_group": "P-6m2", "property": "electric field gradients and quadrupole couplings", "method": {"name": "r²SCAN", "program": "dft", "known_error": "In our tests on 74 crystals, 83 quadrupole couplings of various elements lay typically 10% from the measured ones, and within 25% four times in five, though small ones can be far off."}, "notes": ["The gradients are for atoms at rest. Vzz is the tensor's principal value of largest size. A coupling is the size of eQVzz/h, for the isotope's tabulated quadrupole moment Q (Stone, IAEA, INDC(NDS)-0833, 2021). A site's number counts its element's sites in the structure's order."], "caution": "Some of these results are doubtful; see the notes after them.", "values": {"sites": {"Ru1": {"Vzz_1e21_V_per_m2": -4.38, "asymmetry": 0.0, "isotope": "101Ru", "quadrupole_coupling_size_MHz": 48.8, "highest_NQR_line_MHz": 14.6}, "Ru2": {"Vzz_1e21_V_per_m2": 3.41, "asymmetry": 0.0, "isotope": "101Ru", "quadrupole_coupling_size_MHz": 38.0, "highest_NQR_line_MHz": 11.4}, "Zn": {"Vzz_1e21_V_per_m2": -5.33, "asymmetry": 0.0, "Vzz_axis": "along c", "isotope": "67Zn", "quadrupole_coupling_size_MHz": 15.7, "highest_NQR_line_MHz": 4.72}}}, "structure": {"cell": {"a": 2.712, "c": 8.527}, "sites": [["Ru", "1a", 0, 0, 0], ["Ru", "2h", "1/3", "2/3", 0.2427], ["Zn", "1b", 0, 0, 0.5]], "relaxed_in": "r²SCAN", "starting_structure": "a calculated one from the Alexandria database"}, "ground_state": {"method": "r²SCAN", "program": "dft", "energy_above_hull_meV_per_atom": 37, "magnetic_order": "none"}, "notes_on_the_results": {"notes": ["At Ru1 and Ru2, a coarser mesh of k-points may change the gradient by up to a quarter, or by 0.04 × 10²¹ V/m² where it is small."]}, "run_times": {"this_property": ["r²SCAN single point with electric field gradients (4 atoms, 21,853 k-points): 15 s on 16 vCPUs (AMD EPYC).", "r²SCAN single point with electric field gradients (4 atoms, 9,000 k-points): 38 s on 4 vCPUs (Intel Xeon).", "Together these used 6.5 vCPU-minutes."]}}